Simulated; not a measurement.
{"formula": "Y2CoAl4Si2", "space_group": "I4/mmm", "property": "optical response and colour of a metal", "method": {"name": "r²SCAN", "program": "dft", "known_error": "In our tests on 21 metals, its reflectance near 633 nm missed the measured one by 4 percentage points in the median, but by 19 to 28 in copper, TiN and AuAl₂, and in an earlier test by 38 in VN."}, "notes": ["The spectrum is that of independent particles, without local fields or spin–orbit coupling. The free electrons' damping isn't calculated, but taken as 0.1 eV. The transitions between bands are smeared by 0.1 eV, and their lifetimes, which would smooth peaks and dips, are left out.", "A reflectance is a flat surface's at normal incidence, and the colour is that of its mirror reflection in daylight. They and ε are means over polarisations. The film is free-standing and has that mean ε, and the sunlight is AM1.5G. The sphere is far smaller than the wavelength, and a value for a range is a mean over photon energy. The dip is the lowest clear local minimum from 390 to 750 nm, and its place is only rough.", "The lowest plasmon is taken as the first energy at which ε₁ rises through zero with an ε₂ under 2, or under 5 if that zero is sharp. The strongest peak of energy loss can lie far higher. Over 8 eV ε₁ often grazes zero, so the plasmon can be many eV wide, and another zero could have counted. Its energy hasn't been tested against measurement."], "structure": {"cell": {"a": 4.083, "c": 19.311}, "sites": [["Y", "4e", 0, 0, 0.1853], ["Co", "2a", 0, 0, 0], ["Al", "8g", 0, 0.5, 0.0662], ["Si", "4e", 0, 0, 0.3396]], "relaxed_in": "r²SCAN", "starting_structure": "a calculated one, made by putting other elements into a structure from the Materials Project or the Crystallography Open Database and relaxing it with the learned potential PET-OMat"}, "values": {"unscreened_plasma_energy_of_free_electrons_eV": 3.13, "least_unscreened_plasma_energy_over_polarisations_eV": 1.67, "polarisation_of_plasmon_and_onset": "across c", "lowest_plasmon_eV": 15.94, "interband_onset_eV": null, "reflectance_percent": {"450 nm": 44, "550 nm": 45, "633 nm": 46, "650 nm": 46}, "permittivity_at_633_nm": {"ε1": 7.6, "ε2": 18}, "dip_in_reflectance": {"wavelength_nm": 480, "reflectance_percent": 42}, "interband_ε2": {"0.5 eV": 18, "0.75 eV": 24, "1 eV": 23, "1.25 eV": 23, "1.5 eV": 18, "2 eV": 18, "3 eV": 19, "5 eV": 13}, "colour_CIELAB": {"L*": 73, "a*": 2, "b*": 1, "C*": 3}, "sunlight_absorbed_by_an_opaque_piece_percent": 51, "daylight_through_a_10_nm_film_percent": 27, "width_of_hyperbolic_range_eV": 0.13, "absorption_of_a_small_sphere_in_water_um2_per_um3": {"400 to 700 nm": 11, "700 to 1350 nm": 5.5}, "mean_interband_ε2_from_800_to_2500_nm": 21}, "ground_state": {"method": "r²SCAN", "program": "dft", "energy_above_hull_meV_per_atom": 0, "magnetic_order": "none"}, "notes_on_the_results": {"notes": ["The free electrons' plasma energy is 3.13 eV (3.6 across c and 1.7 along c). The plasmon is given for light polarised across c, where the crystal conducts best. That polarisation's ε₁ first rises through zero at 0.77 eV, but with an ε₂ of 22 that is too damped to count as a plasmon. The lowest zero that is sharp, or has little loss, is the plasmon at 15.94 eV.", "Up to 8 eV, the mean ε₂ of the transitions between bands has local peaks of 24 at 0.9 eV and 19 at 3.0 eV. For light polarised across c, the ε₂ of the transitions between bands is already over 1 at 0.3 eV, the lowest energy that is looked at, so no onset is given. A clear window, in which it stays under 1 just above the plasmon, is looked for only where the plasmon lies under 5 eV.", "At 633 nm, by axis, ε is 6.8 + 14i across c and 9.2 + 27i along c. Depending on the polarisation, it reflects 42% across c and 55% along c, a contrast of 13 points.", "The absorption of a small sphere of it in water has no strong, clear peak between 0.5 and 5 eV, but rises to 41 μm² per μm³ by 5 eV. The sphere's plasmon needs ε₁ near −3.5 and a small ε₂.", "From 0.40 eV to 0.53 eV the crystal is hyperbolic: ε₁ is negative for one polarisation and positive for another, and in both larger in size than ε₂. The loss matters least at 0.43 eV, where ε is −56 + 41i across c and 22 + 16i along c. Its lower end is set by the positive ε₁, and just beyond it ε is 17 + 19i along c. Its upper end is set by the negative ε₁, and just beyond it ε is −27 + 27i across c."]}, "run_times": {"this_property": ["r²SCAN single point with independent-particle optics (9 atoms, 512 k-points, 63 empty bands): 6.2 min on 4 vCPUs (AMD EPYC)."]}}